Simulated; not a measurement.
{"formula": "NaCu3TiTe4", "space_group": "P-43m", "property": "electric field gradients and quadrupole couplings", "method": {"name": "r²SCAN+rVV10", "program": "dft", "known_error": "In our tests on 74 crystals, 83 quadrupole couplings of various elements lay typically 10% from the measured ones, and within 25% four times in five, though small ones can be far off."}, "notes": ["The gradients are for atoms at rest. Vzz is the tensor's principal value of largest size. A coupling is the size of eQVzz/h, for the isotope's tabulated quadrupole moment Q (Stone, IAEA, INDC(NDS)-0833, 2021).", "Spin–orbit coupling is left out, which can move the gradients at and beside Te. In our tests it moved some heavy elements' by next to nothing, and Bi's in Bi₂Se₃ by over half.", "The remaining notes are on the crystal's structure and ground state.", "r²SCAN+rVV10 puts Cu's and Ag's filled d levels too high, so such a compound's gap is typically 0.6 to 1.1 eV too narrow, and can close."], "values": {"sites": {"Na": {"Vzz_1e21_V_per_m2": 0.0}, "Cu": {"Vzz_1e21_V_per_m2": -1.03, "asymmetry": 0.0, "Vzz_axis": "along ⟨100⟩", "isotope": "63Cu", "quadrupole_coupling_size_MHz": 5.49, "highest_NQR_line_MHz": 2.74}, "Ti": {"Vzz_1e21_V_per_m2": 0.0}, "Te": {"Vzz_1e21_V_per_m2": -16.6, "asymmetry": 0.0}}}, "structure": {"cell": {"a": 6.218}, "sites": [["Na", "1a", 0, 0, 0], ["Cu", "3c", 0, 0.5, 0.5], ["Ti", "1b", 0.5, 0.5, 0.5], ["Te", "4e", 0.2619, 0.2619, 0.2619]], "relaxed_in": "r²SCAN+rVV10", "starting_structure": "a calculated one from the Open Quantum Materials Database"}, "ground_state": {"method": "r²SCAN+rVV10", "program": "dft", "energy_above_hull_meV_per_atom": 62, "magnetic_order": "none"}, "notes_on_the_results": {"notes": ["Among the atoms of Cu, Vzz lies along 3 different directions.", "By Löwdin's projections, Cu's d orbitals hold 9.82 electrons, and dxy + dx²−y² − (dxz + dyz)/2 − dz² is +0.02, with z along the axis of Vzz. These counts move charge from anions to cations, so they compare only between sites with like neighbours, and to about 0.03 electron. A positive imbalance makes Vzz more positive, but uneven p orbitals, which aren't counted, often outweigh it."]}, "run_times": {"this_property": ["r²SCAN+rVV10 single point with electric field gradients (9 atoms, 256 k-points): 48 s on 4 vCPUs (Intel Xeon).", "r²SCAN+rVV10 single point (9 atoms, 256 k-points): 37 s on 4 vCPUs (Intel Xeon).", "Together these used 5.7 vCPU-minutes."]}}